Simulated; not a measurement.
{"formula": "BaCaO2", "space_group": "Pnma", "property": "infrared spectrum", "method": {"name": "r²SCAN, from the harmonic vibrations at Γ and the Born charges", "program": "dft", "known_error": "In our tests of r²SCAN on 200 measured infrared and Raman lines of 41 crystals, half of the frequencies were within 1.6% and nine in ten within 7%, soft ones worst, but no intensity was compared with a measurement."}, "notes": ["By symmetry, the optical modes are 8Ag + 4B1g + 8B2g + 4B3g, seen in Raman spectra alone; 7B1u + 3B2u + 7B3u, seen in infrared spectra alone; and 4Au, seen in neither.", "Only a few kinds of bond are examined in naming a mode's motion, so it may also stretch others.", "The lines are at their harmonic, transverse frequencies. Stability away from Γ wasn't calculated. Intensities are areas, averaged over directions and for a mole of the formula as it's written. A relative one has the largest as 100, and is null where symmetry forbids the line. Brackets give the direction of the field that is absorbed. Only the main shares of the kinetic energy are given.", "The remaining notes are on the crystal's structure and ground state.", "The gap in r²SCAN is typically 20 to 30% too narrow, by our tests."], "caution": "Some of these results are doubtful; see the notes after them.", "values": {"infrared_active_lines": 17, "strongest_line_cm-1": 350, "its_intensity_km_per_mol": 463, "total_intensity_km_per_mol": 2650, "highest_polar_longitudinal_frequency_cm-1": 506, "lines": [{"frequency_cm-1": 50, "symmetry": "B1g", "relative_intensity": null, "raman_active": true, "kinetic_energy": "Ba 89%"}, {"frequency_cm-1": 61, "symmetry": "Ag", "relative_intensity": null, "raman_active": true, "kinetic_energy": "Ba 84%"}, {"frequency_cm-1": 63, "symmetry": "Au", "relative_intensity": null, "raman_active": false, "kinetic_energy": "Ba 98%"}, {"frequency_cm-1": 67, "symmetry": "B3g", "relative_intensity": null, "raman_active": true, "kinetic_energy": "Ba 99%"}, {"frequency_cm-1": 81, "symmetry": "B1u (∥ c)", "relative_intensity": 0, "raman_active": false, "kinetic_energy": "Ba 74%, Ca 19%"}, {"frequency_cm-1": 89, "symmetry": "Au", "relative_intensity": null, "raman_active": false, "kinetic_energy": "Ca 51%, O 47%"}, {"frequency_cm-1": 96, "symmetry": "B3u (∥ a)", "relative_intensity": 0, "raman_active": false, "kinetic_energy": "Ba 93%"}, {"frequency_cm-1": 98, "symmetry": "B2g", "relative_intensity": null, "raman_active": true, "kinetic_energy": "Ba 88%"}, {"frequency_cm-1": 108, "symmetry": "B2g", "relative_intensity": null, "raman_active": true, "kinetic_energy": "Ba 96%"}, {"frequency_cm-1": 110, "symmetry": "Ag", "relative_intensity": null, "raman_active": true, "kinetic_energy": "Ba 93%"}, {"frequency_cm-1": 111, "symmetry": "B2u (∥ b)", "relative_intensity": 24, "raman_active": false, "kinetic_energy": "Ca 41%, Ba 33%, O 25%"}, {"frequency_cm-1": 136, "symmetry": "B1u (∥ c)", "relative_intensity": 26, "raman_active": false, "kinetic_energy": "Ca 35%, Ba 34%, O 31%"}, {"frequency_cm-1": 159, "symmetry": "B3u (∥ a)", "relative_intensity": 65, "raman_active": false, "kinetic_energy": "O 50%, Ba 31%, Ca 18%"}, {"frequency_cm-1": 165, "symmetry": "B3g", "relative_intensity": null, "raman_active": true, "kinetic_energy": "O 95%"}, {"frequency_cm-1": 170, "symmetry": "B1g", "relative_intensity": null, "raman_active": true, "kinetic_energy": "O 59%, Ca 31%"}, {"frequency_cm-1": 173, "symmetry": "Au", "relative_intensity": null, "raman_active": false, "kinetic_energy": "O 84%, Ca 16%"}, {"frequency_cm-1": 180, "symmetry": "Ag", "relative_intensity": null, "raman_active": true, "kinetic_energy": "O 63%, Ca 23%"}, {"frequency_cm-1": 183, "symmetry": "B3g", "relative_intensity": null, "raman_active": true, "kinetic_energy": "Ca 68%, O 31%"}, {"frequency_cm-1": 185, "symmetry": "B1u (∥ c)", "relative_intensity": 2, "raman_active": false, "kinetic_energy": "O 68%, Ba 19%"}, {"frequency_cm-1": 185, "symmetry": "B3u (∥ a)", "relative_intensity": 0, "raman_active": false, "kinetic_energy": "Ca 55%, O 41%"}, {"frequency_cm-1": 190, "symmetry": "B2u (∥ b)", "relative_intensity": 63, "raman_active": false, "kinetic_energy": "O 92%"}, {"frequency_cm-1": 195, "symmetry": "B1g", "relative_intensity": null, "raman_active": true, "kinetic_energy": "O 62%, Ca 38%"}, {"frequency_cm-1": 208, "symmetry": "B3u (∥ a)", "relative_intensity": 21, "raman_active": false, "kinetic_energy": "O 78%, Ca 21%"}, {"frequency_cm-1": 217, "symmetry": "B2g", "relative_intensity": null, "raman_active": true, "kinetic_energy": "Ca 55%, O 41%"}, {"frequency_cm-1": 222, "symmetry": "Ag", "relative_intensity": null, "raman_active": true, "kinetic_energy": "Ca 51%, O 47%"}, {"frequency_cm-1": 246, "symmetry": "B2g", "relative_intensity": null, "raman_active": true, "kinetic_energy": "Ca 77%", "motion": "stretches Ca–O"}, {"frequency_cm-1": 256, "symmetry": "Ag", "relative_intensity": null, "raman_active": true, "kinetic_energy": "O 71%, Ca 27%"}, {"frequency_cm-1": 266, "symmetry": "B1u (∥ c)", "relative_intensity": 96, "raman_active": false, "kinetic_energy": "Ca 53%, O 42%", "motion": "stretches Ca–O"}, {"frequency_cm-1": 292, "symmetry": "B3u (∥ a)", "relative_intensity": 65, "raman_active": false, "kinetic_energy": "O 51%, Ca 46%", "motion": "stretches Ca–O"}, {"frequency_cm-1": 296, "symmetry": "B2g", "relative_intensity": null, "raman_active": true, "kinetic_energy": "O 74%, Ca 25%", "motion": "stretches Ca–O"}, {"frequency_cm-1": 316, "symmetry": "Ag", "relative_intensity": null, "raman_active": true, "kinetic_energy": "Ca 51%, O 46%", "motion": "stretches Ca–O"}, {"frequency_cm-1": 333, "symmetry": "B1u (∥ c)", "relative_intensity": 57, "raman_active": false, "kinetic_energy": "Ca 56%, O 41%", "motion": "stretches Ca–O"}, {"frequency_cm-1": 334, "symmetry": "B2g", "relative_intensity": null, "raman_active": true, "kinetic_energy": "O 87%"}, {"frequency_cm-1": 342, "symmetry": "B3u (∥ a)", "relative_intensity": 48, "raman_active": false, "kinetic_energy": "O 87%", "motion": "stretches Ca–O"}, {"frequency_cm-1": 350, "symmetry": "B2u (∥ b)", "relative_intensity": 100, "raman_active": false, "kinetic_energy": "O 67%, Ca 33%", "motion": "stretches Ca–O"}, {"frequency_cm-1": 351, "symmetry": "Au", "relative_intensity": null, "raman_active": false, "kinetic_energy": "O 68%, Ca 32%", "motion": "stretches Ca–O"}, {"frequency_cm-1": 354, "symmetry": "B3g", "relative_intensity": null, "raman_active": true, "kinetic_energy": "O 74%, Ca 26%", "motion": "stretches Ca–O"}, {"frequency_cm-1": 355, "symmetry": "B1g", "relative_intensity": null, "raman_active": true, "kinetic_energy": "O 74%, Ca 26%", "motion": "stretches Ca–O"}, {"frequency_cm-1": 359, "symmetry": "Ag", "relative_intensity": null, "raman_active": true, "kinetic_energy": "O 79%, Ca 20%", "motion": "stretches Ca–O"}, {"frequency_cm-1": 361, "symmetry": "Ag", "relative_intensity": null, "raman_active": true, "kinetic_energy": "O 87%", "motion": "stretches Ca–O"}, {"frequency_cm-1": 422, "symmetry": "B1u (∥ c)", "relative_intensity": 0, "raman_active": false, "kinetic_energy": "O 97%"}, {"frequency_cm-1": 449, "symmetry": "B2g", "relative_intensity": null, "raman_active": true, "kinetic_energy": "O 94%"}, {"frequency_cm-1": 462, "symmetry": "B1u (∥ c)", "relative_intensity": 3, "raman_active": false, "kinetic_energy": "O 99%", "motion": "stretches Ca–O"}, {"frequency_cm-1": 469, "symmetry": "B3u (∥ a)", "relative_intensity": 0, "raman_active": false, "kinetic_energy": "O 77%, Ca 21%", "motion": "stretches Ca–O"}, {"frequency_cm-1": 502, "symmetry": "B2g", "relative_intensity": null, "raman_active": true, "kinetic_energy": "O 85%", "motion": "stretches Ca–O"}]}, "structure": {"cell": {"a": 6.256, "b": 3.713, "c": 12.127}, "sites": [["Ba", "4c", 0.0896, 0.25, 0.1421], ["Ca", "4c", 0.413, 0.25, 0.8926], ["O", "4c", 0.1561, 0.25, 0.752], ["O", "4c", 0.2158, 0.25, 0.4817]], "relaxed_in": "r²SCAN", "starting_structure": "a calculated one from the Materials Project"}, "ground_state": {"method": "r²SCAN", "program": "dft", "energy_above_hull_meV_per_atom": 59, "magnetic_order": "none"}, "notes_on_the_results": {"notes": ["The second strongest line, at 266 cm⁻¹, is 96% as strong as the strongest, so a small error could make them change places.", "The Born charges, as means over directions and each element's atoms, are 2.62 for Ba, 2.21 for Ca and −2.42 for O."]}, "run_times": {"this_property": ["r²SCAN DFPT Γ-point phonons, permittivity and Born charges with their ground state (16 atoms, 30 k-points, further k-points of its own for the field's response): 34 s on 16 vCPUs (AMD EPYC)."]}}